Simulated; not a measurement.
{"formula": "Y3Ni3Zn", "space_group": "Cmcm", "property": "plasma frequency and Fermi velocity", "method": {"name": "r²SCAN", "program": "The DFT code and BoltzTraP2 26.3.1", "known_error": "In our tests on 28 metals, its plasma frequencies missed the measured ones by 13% in the median and were mostly too high, most of all in the magnets Fe and FeSn, at 1.7 and 2.6 times the measured."}, "notes": ["BoltzTraP2 interpolated the bands from 380 irreducible k-points. The sums over the Fermi surface are at 300 K, without spin–orbit coupling. The plasma frequency is Drude's, unscreened. All electrons are taken to have one mean free path λ, which isn't calculated. Correlations that make electrons heavier are left out."], "structure": {"cell": {"a": 4.166, "b": 9.746, "c": 12.96}, "sites": [["Y", "4c", 0, 0.0109, 0.25], ["Y", "8f", 0, 0.2941, 0.1035], ["Ni", "4c", 0, 0.7143, 0.25], ["Ni", "8f", 0, 0.418, 0.5897], ["Zn", "4a", 0, 0, 0]], "relaxed_in": "r²SCAN", "starting_structure": "a calculated one from the Alexandria database"}, "values": {"plasma_frequency_eV": 3.16, "rms_fermi_velocity_1e5_m_per_s": 3.52, "resistivity_times_mean_free_path_1e-16_ohm_m2": 18.5, "lowest_plasma_frequency_eV": 2.15, "highest_plasma_frequency_eV": 4.41, "resistivity_times_mean_free_path_along_best_axis_1e-16_ohm_m2": 10.3, "resistivity_times_mean_free_path_along_worst_axis_1e-16_ohm_m2": 34.1}, "ground_state": {"method": "r²SCAN", "program": "dft", "energy_above_hull_meV_per_atom": 5, "magnetic_order": "none"}, "notes_on_the_results": {"notes": ["The plasma frequency is 4.41 eV along a, 2.43 along b and 2.15 along c, with a root mean square of 3.16. On their own k-mesh, these sums have 0.58 states per eV and atom at the Fermi level.", "The resistivity times λ is 10.3 × 10⁻¹⁶ Ω m² along a, 28.0 along b and 34.1 along c, with a harmonic mean of 18.5."]}, "run_times": {"this_property": ["r²SCAN single point with band energies, 5 runs (14 atoms, 160 k-points): from 11 s (bands at 60 k-points) to 27 s (bands at 320 k-points) on 16 vCPUs (AMD EPYC), summing to 87 s.", "BoltzTraP2, band interpolation and Boltzmann transport, 3 runs (14 atoms, 10 bands): from 3 s (176 irreducible k-points) to 4 s (60 irreducible k-points) on 4 vCPUs (AMD EPYC), summing to 10 s.", "Together these used 24 vCPU-minutes."]}}